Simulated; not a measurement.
{"formula": "Nb3SBr6Cl", "space_group": "P3m1", "property": "electric field gradients and quadrupole couplings", "method": {"name": "r²SCAN+rVV10", "program": "dft", "known_error": "In our tests on 74 crystals, 83 quadrupole couplings of various elements lay typically 10% from the measured ones, and within 25% four times in five, though small ones can be far off."}, "notes": ["The gradients are for atoms at rest. Vzz is the tensor's principal value of largest size. A coupling is the size of eQVzz/h, for the isotope's tabulated quadrupole moment Q (Stone, IAEA, INDC(NDS)-0833, 2021). A site's number counts its element's sites in the structure's order."], "caution": "Some of these results are doubtful; see the notes after them.", "values": {"sites": {"Nb": {"Vzz_1e21_V_per_m2": -9.97, "asymmetry": 0.02, "isotope": "93Nb", "quadrupole_coupling_size_MHz": 77.1, "highest_NQR_line_MHz": 12.9}, "S": {"Vzz_1e21_V_per_m2": -2.1, "asymmetry": 0.0, "isotope": "33S", "quadrupole_coupling_size_MHz": 3.52, "highest_NQR_line_MHz": 1.76}, "Br1": {"Vzz_1e21_V_per_m2": -17.4, "asymmetry": 0.97, "isotope": "79Br", "quadrupole_coupling_size_MHz": 130, "highest_NQR_line_MHz": 74.6}, "Br2": {"Vzz_1e21_V_per_m2": -12.5, "asymmetry": 0.55, "isotope": "79Br", "quadrupole_coupling_size_MHz": 93.0, "highest_NQR_line_MHz": 48.8}, "Cl": {"Vzz_1e21_V_per_m2": -5.72, "asymmetry": 0.0, "Vzz_axis": "along c", "isotope": "35Cl", "quadrupole_coupling_size_MHz": 11.3, "highest_NQR_line_MHz": 5.65}}}, "structure": {"cell": {"a": 7.053, "c": 6.333}, "sites": [["Nb", "3d", 0.1361, 0.8639, 0], ["S", "1a", 0, 0, 0.2709], ["Br", "3d", 0.5021, 0.4979, 0.231], ["Br", "3d", 0.83, 0.17, 0.7319], ["Cl", "1b", "1/3", "2/3", 0.8035]], "relaxed_in": "r²SCAN+rVV10", "starting_structure": "a calculated one, made by putting other elements into a structure from the Materials Project or the Crystallography Open Database and relaxing it with the learned potential PET-OMat"}, "ground_state": {"method": "r²SCAN+rVV10", "program": "dft", "energy_above_hull_meV_per_atom": 7, "magnetic_order": "none"}, "notes_on_the_results": {"notes": ["By Löwdin's projections, Cl's p orbital along the axis of Vzz holds 1.87 electrons, and the two across it 1.78 each on average. These counts move charge from anions to cations, so they compare only between sites with like neighbours, and to about 0.03 electron. In our tests an imbalance of under 0.2 electron followed the gradient poorly.", "Where the asymmetry is near 1, Vzz's sign and axis say little.", "The remaining notes are on the crystal's structure and ground state.", "At its size, the gap in r²SCAN+rVV10 is typically 20 to 40% too narrow, by our tests, and can be under half the real one."]}, "run_times": {"this_property": ["r²SCAN+rVV10 single point with electric field gradients (11 atoms, 162 k-points): 24 s on 4 vCPUs (Intel Xeon).", "r²SCAN+rVV10 single point (11 atoms, 162 k-points): 35 s on 4 vCPUs (Intel Xeon).", "Together these used 3.9 vCPU-minutes."]}}